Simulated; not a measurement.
{"formula": "NpO(SO4)", "space_group": "C2/c", "property": "effective masses", "method": {"name": "r²SCAN without spin–orbit coupling or phonons, as the bare bands' conductivity masses, averaged over each edge's carriers at 300 K", "program": "The DFT code and BoltzTraP2 26.3.1"}, "notes": ["A carrier's mass is the harmonic mean over directions.", "The distance to the next band is the least at one k-point, among the states within 0.1 eV of the edge.", "A density-of-states mass is that of one band with both spins which would hold as many carriers.", "The moments are held in their order, which a real crystal may have lost at 300 K. Another order, even of nearly the same energy, can halve or double a heavy mass.", "Values are capped at 50 mₑ. A heavier mass is only rough, and the interpolation's noise can make it far too light.", "In reality an actinide's 5f bands are much changed by spin–orbit coupling and by correlation, which are left out, so the figures for any edge that is made of them are only a rough guide.", "Coordinates of k are in the reciprocal axes of the conventional cell.", "The remaining notes are on the crystal's structure and ground state.", "A partly filled 5f shell has several states in r²SCAN, and a calculation can end in one that is up to 0.1 eV per atom above the lowest, with another gap and another ranking of the magnetic orders.", "The ground state's moments on neptunium are the spins alone, without the orbital moments that spin–orbit coupling brings. The real moments on neptunium, and their order, may be quite different, or they may vanish.", "r²SCAN puts the filled 5f levels of neptunium too high and the empty ones too low, so the real gap may be much wider than r²SCAN's, as it was by 1.5 to 2 eV in our tests of three dioxides.", "With spin–orbit coupling a gap in r²SCAN is usually too narrow, so it needn't be nearer the real one than the gap without.", "r²SCAN can choose the wrong magnetic order, or give one to a crystal that really has none."], "caution": "Some of these results are doubtful; see the notes after them.", "values": {"electron_mass_mₑ": 2.7, "electron_masses_by_direction_mₑ": {"along c": 0.95, "normal to the bc plane": 16, "along b": "over 50"}, "electron_density_of_states_mass_mₑ": 5.1, "effective_density_of_conduction_states_at_300_K_per_cm3": 2.9e+20, "conduction_bottom_at": "zone-boundary point k = (0.5, 0.5, 0)", "distance_to_the_next_conduction_band_of_its_spin_eV": 0.2, "distance_to_the_conduction_bottom_of_the_other_spin_eV": 0.77, "hole_mass_mₑ": 4.4, "hole_masses_by_direction_mₑ": {"along c": 1.6, "along b": 27, "normal to the bc plane": 30}, "hole_density_of_states_mass_mₑ": 4.7, "effective_density_of_valence_states_at_300_K_per_cm3": 2.5e+20, "valence_top_at": "zone-boundary point k = (0, 1, 0)", "distance_to_the_next_valence_band_of_its_spin_eV": 0.02, "distance_to_the_valence_top_of_the_other_spin_eV": 2.07}, "structure": {"cell": {"a": 8.174, "b": 7.898, "c": 8.003, "beta": 119.94}, "sites": [["Np", "4a", 0, 0, 0], ["S", "4e", 0, 0.3875, 0.25], ["O", "4e", 0, 0.9305, 0.25], ["O", "8f", -0.0041, 0.2804, 0.096], ["O", "8f", 0.1688, 0.496, 0.333]], "relaxed_in": "r²SCAN", "starting_structure": "a guess, made by putting other elements into another crystal's structure, and relaxing or resizing it with learned potentials"}, "ground_state": {"method": "r²SCAN", "program": "dft", "energy_above_hull_meV_per_atom": 0, "magnetic_order": "ferromagnetic", "kind_of_order_is_decided_in_this_method": false}, "notes_on_the_results": {"notes": ["Electrons, whose edge lies at the zone-boundary point k = (0.5, 0.5, 0): 0.95 mₑ along c, 16.1 normal to the bc plane and 51 along b, with a harmonic mean of 2.66. Their density-of-states mass, that of one band with both spins which would hold as many carriers as all their valleys do, is 5.09 mₑ. At the edge's own wavevector, the next band of its spin lies 0.44 eV higher. Among the states within 0.1 eV of the edge, that vertical distance falls to about 0.20 eV. The other spin's edge lies about 0.77 eV higher.", "The gap of these bands, 0.99 eV, is well under HSE06's, 2.90, so their edges may be other states than the real ones, or have other shapes.", "The remaining notes are on the crystal's structure and ground state.", "Learned potentials relaxed some other structures of this formula and put them higher, and DFT didn't calculate them, so one may still be lower.", "The magnetic order is undecided, since the lowest states are too close to rank with confidence.", "The gap depends on the order: in r²SCAN and on the same k-points, another state, with opposed spins and no net moment, has a gap that is 0.05 eV wider."], "on_the_method": {"known_error": "We have no test on magnets or on bands as narrow as its holes', whose masses depend strongly on the functional, and whose real carriers often hop as small polarons."}}, "run_times": {"this_property": ["r²SCAN single point with band energies, 5 runs (14 atoms, 192 k-points, spin-polarised): from 57 s (bands at 259 k-points) to 2.7 min (bands at 320 k-points) on 16 vCPUs (Intel Xeon), summing to 7.3 min.", "BoltzTraP2, band interpolation and Boltzmann transport (14 atoms, 7 bands, 575 irreducible k-points): 7 s on 4 vCPUs (AMD EPYC).", "Together these used 1.9 vCPU-hours."]}}